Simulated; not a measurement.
{"formula": "NiNpCl6", "space_group": "P-31m", "property": "Mössbauer parameters", "of": {"nucleus": "237Np"}, "method": {"name": "r²SCAN+rVV10", "program": "dft", "known_error": "In our tests its isomer shifts missed 6 measured ones by 6 mm/s on average, of a range of 92."}, "notes": ["The parameters are for atoms at rest. They are calculated with harder PAW data than usual. Velocities are for the γ ray of 59.54 keV. They are calculated without the U, on the structure and in the magnetic order that r²SCAN+U+rVV10 gave. The coupling is eQVzz, for the ground level's tabulated quadrupole moment Q of +3886 mb (Stone, IAEA, INDC(NDS)-0833, 2021).", "The isomer shift is against NpAl₂, from the density at the nucleus by a straight line that is fitted to the measured shifts of 6 sites. So few sites, of which only one is in a metal, make the known error itself unsure. The one of Np(VI) was missed by 16 mm/s when it was left out of the fit. We haven't compared this nucleus's calculated couplings with measured ones.", "Spin–orbit coupling is left out, which can move the gradients at and beside Np. In our tests it moved some heavy elements' by next to nothing, and Bi's in Bi₂Se₃ by over half.", "The gradients are those of the magnetic state, whose order, uneven filling of the orbitals or slight distortion can give a site a gradient or an asymmetry that the structure's symmetry forbids.", "The remaining notes are on the crystal's structure and ground state.", "A partly filled 5f shell has several states in r²SCAN, and a calculation can end in one that is up to 0.1 eV per atom above the lowest, with another gap and another ranking of the magnetic orders.", "The ground state's moments on neptunium are the spins alone, without the orbital moments that spin–orbit coupling brings. The real moments on neptunium, and their order, may be quite different, or they may vanish.", "r²SCAN puts the filled 5f levels of neptunium too high and the empty ones too low, so the real gap may be much wider than r²SCAN's, as it was by 1.5 to 2 eV in our tests of three dioxides.", "r²SCAN+U+rVV10 can choose the wrong magnetic order, or give one to a crystal that really has none."], "caution": "The crystal's structure or ground state is in some doubt; see the notes after the results.", "values": {"sites": {"Np": {"isomer_shift_mm_per_s": -4, "quadrupole_coupling_mm_per_s": null}}}, "structure": {"cell": {"a": 6.232, "c": 6.347}, "sites": [["Ni", "1a", 0, 0, 0], ["Np", "1b", 0, 0, 0.5], ["Cl", "6k", 0.3132, 0, 0.2273]], "relaxed_in": "r²SCAN+U+rVV10 (U = 2.4 eV on Ni)", "starting_structure": "a calculated one from the Alexandria database"}, "ground_state": {"method": "r²SCAN+U+rVV10", "program": "dft", "energy_above_hull_meV_per_atom": 64, "magnetic_order": "antiferromagnetic", "kind_of_order_is_decided_in_this_method": false}, "notes_on_the_results": {"notes": ["At Np the calculation gives a quadrupole coupling eQVzz of −67.31 mm/s, from Vzz = −34.4 along c and η = 0.00, with Vzz in 10²¹ V/m².", "No quadrupole coupling is given as a value, since the f shell may be partly filled, and this calculation can't be relied on for which of its orbitals are filled.", "No hyperfine field is given, since at Np it usually comes mostly from the 5f electrons' orbital moment, which needs spin–orbit coupling.", "The remaining notes are on the crystal's structure and ground state.", "The crystal's relaxation began in space group C2/m with 8 atoms in the primitive cell, and ended within 0.03 Å of the higher symmetry of space group P-31m.", "The magnetic order is undecided, since the lowest states are too close to rank with confidence."]}, "run_times": {"this_property": ["r²SCAN+rVV10 single point, 2 runs (16 atoms, spin-polarised): 97 s (24 k-points) and 2.9 min (90 k-points) on 16 vCPUs (AMD EPYC).", "r²SCAN+rVV10 single point with electric field gradients (16 atoms, 90 k-points, spin-polarised, 800 eV cutoff): 6.3 min on 16 vCPUs (Intel Xeon).", "Together these used 2.9 vCPU-hours."]}}